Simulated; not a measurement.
{"series": "Ions by the loss of I from PbIₙ, in the gas", "what_changes": "the number of I ligands, n", "about": "These values are gathered from the members' own records, and the series may have further members that aren't given here. A pair of members is compared in the methods that have both. The methods disagree on it if two put it in opposite orders, each by more than any stated margin, and it's otherwise too close to tell if one is within that margin. Signs are counted likewise. A percentage is null where the mean size is within the margin. Agreement between methods doesn't show that they're right.", "quantities": [{"quantity": "the threshold at 0 K of dissociative attachment, with the electron on what is lost, in eV", "methods_and_checks": ["A threshold is the least energy that an electron has to bring for the parts at rest, with no barrier or resonance calculated, and a negative one means that the step gives out energy. Single points in PySCF, in a triple-zeta basis with diffuse functions (quadruple zeta for CCSD(T)), on ωB97X-D3(BJ) structures, with a shared spin–orbit shift and, unless the value is vertical, zero-point energy. A member may never have been made. Each ion has the lowest form that any start reached. Other isomers weren't searched for, and may lie lower. Thresholds of attachment aren't checked against measurements."], "members": [{"member": "e⁻ + PbI2 → PbI + I⁻", "ωB97M-V": -0.75, "PBE0-D3(BJ)": -0.61, "r²SCAN-D4": -0.66, "B2GP-PLYP-D3(BJ)": -0.53, "CCSD(T)": -0.7}, {"member": "e⁻ + PbI3 → PbI2 + I⁻", "ωB97M-V": -2.42, "PBE0-D3(BJ)": -2.24, "r²SCAN-D4": -2.24, "B2GP-PLYP-D3(BJ)": -2.26, "CCSD(T)": -2.44}, {"member": "e⁻ + PbI4 → PbI3 + I⁻", "ωB97M-V": -1.41, "PBE0-D3(BJ)": -1.41, "r²SCAN-D4": -1.56, "B2GP-PLYP-D3(BJ)": -1.33, "CCSD(T)": -1.4}], "agreement": {"margin": 0.05, "all methods": {"on_each_member's_sign": {"agree": 3, "disagree": 0}, "on_each_pair's_order": {"agree": 3, "disagree": 0}}, "PBE0-D3(BJ) against ωB97M-V": {"on_each_member's_sign": {"agree": 3, "disagree": 0}, "on_each_pair's_order": {"agree": 3, "disagree": 0}, "mean_difference": 0.107, "mean_absolute_difference_as_percent_of_the_mean_size": 7.0, "mean_absolute_difference_in_changes_between_members_as_percent_of_their_mean_size": 10.8}, "r²SCAN-D4 against ωB97M-V": {"on_each_member's_sign": {"agree": 3, "disagree": 0}, "on_each_pair's_order": {"agree": 3, "disagree": 0}, "mean_difference": 0.04, "mean_absolute_difference_as_percent_of_the_mean_size": 9.2, "mean_absolute_difference_in_changes_between_members_as_percent_of_their_mean_size": 19.8}, "B2GP-PLYP-D3(BJ) against ωB97M-V": {"on_each_member's_sign": {"agree": 3, "disagree": 0}, "on_each_pair's_order": {"agree": 3, "disagree": 0}, "mean_difference": 0.153, "mean_absolute_difference_as_percent_of_the_mean_size": 10.0, "mean_absolute_difference_in_changes_between_members_as_percent_of_their_mean_size": 8.4}, "CCSD(T) against ωB97M-V": {"on_each_member's_sign": {"agree": 3, "disagree": 0}, "on_each_pair's_order": {"agree": 3, "disagree": 0}, "mean_difference": 0.0133, "mean_absolute_difference_as_percent_of_the_mean_size": 1.7, "mean_absolute_difference_in_changes_between_members_as_percent_of_their_mean_size": 4.2}}}, {"quantity": "the threshold at 0 K of dissociative ionisation, in eV", "methods_and_checks": ["A threshold is the least energy that an electron has to bring for the parts at rest, with no barrier or resonance calculated, and a negative one means that the step gives out energy. Single points in PySCF, in a triple-zeta basis with diffuse functions (quadruple zeta for CCSD(T)), on ωB97X-D3(BJ) structures, with a shared spin–orbit shift and, unless the value is vertical, zero-point energy. A member may never have been made. Each ion has the lowest form that any start reached. Other isomers weren't searched for, and may lie lower. The check that follows covers only the members that are marked as within it. On 16 measured thresholds of dissociative ionisation (of halomethanes, three hydrides and three carbonyls), ωB97M-V is off by a mean of 0.25 eV (2.1%), which passes the limit of 3% that was set beforehand, as do its trends."], "members": [{"member": "e⁻ + PbI3 → PbI2⁺ (rearranged) + I + 2 e⁻", "note": "PbI2⁺ has 1 new I–I contact at a bonding distance (3.17 Å). So this value isn't comparable with an intact ion's.", "ωB97M-V": 9.13, "PBE0-D3(BJ)": 9.24, "r²SCAN-D4": 9.3, "B2GP-PLYP-D3(BJ)": 9.18, "CCSD(T)": 9.12}, {"member": "e⁻ + PbI4 → PbI3⁺ (rearranged) + I + 2 e⁻", "note": "PbI3⁺ has 1 new I–I contact at a bonding distance (2.63 Å). So this value isn't comparable with an intact ion's.", "ωB97M-V": 9.27, "PBE0-D3(BJ)": 9.37, "r²SCAN-D4": 9.41, "B2GP-PLYP-D3(BJ)": 9.3, "CCSD(T)": 9.22}], "agreement": {"margin": 0.05, "all methods": {"on_each_member's_sign": {"agree": 2, "disagree": 0}, "on_each_pair's_order": {"agree": 1, "disagree": 0}}, "PBE0-D3(BJ) against ωB97M-V": {"on_each_member's_sign": {"agree": 2, "disagree": 0}, "on_each_pair's_order": {"agree": 1, "disagree": 0}, "mean_difference": 0.105, "mean_absolute_difference_as_percent_of_the_mean_size": 1.1, "mean_absolute_difference_in_changes_between_members_as_percent_of_their_mean_size": 7.1}, "r²SCAN-D4 against ωB97M-V": {"on_each_member's_sign": {"agree": 2, "disagree": 0}, "on_each_pair's_order": {"agree": 1, "disagree": 0}, "mean_difference": 0.155, "mean_absolute_difference_as_percent_of_the_mean_size": 1.7, "mean_absolute_difference_in_changes_between_members_as_percent_of_their_mean_size": 21.4}, "B2GP-PLYP-D3(BJ) against ωB97M-V": {"on_each_member's_sign": {"agree": 2, "disagree": 0}, "on_each_pair's_order": {"agree": 1, "disagree": 0}, "mean_difference": 0.04, "mean_absolute_difference_as_percent_of_the_mean_size": 0.4, "mean_absolute_difference_in_changes_between_members_as_percent_of_their_mean_size": 14.3}, "CCSD(T) against ωB97M-V": {"on_each_member's_sign": {"agree": 2, "disagree": 0}, "on_each_pair's_order": {"agree": 1, "disagree": 0}, "mean_difference": -0.03, "mean_absolute_difference_as_percent_of_the_mean_size": 0.3, "mean_absolute_difference_in_changes_between_members_as_percent_of_their_mean_size": 28.6}}}, {"quantity": "the threshold at 0 K of dissociative attachment, with the electron on what remains, in eV", "methods_and_checks": ["A threshold is the least energy that an electron has to bring for the parts at rest, with no barrier or resonance calculated, and a negative one means that the step gives out energy. Single points in PySCF, in a triple-zeta basis with diffuse functions (quadruple zeta for CCSD(T)), on ωB97X-D3(BJ) structures, with a shared spin–orbit shift and, unless the value is vertical, zero-point energy. A member may never have been made. Each ion has the lowest form that any start reached. Other isomers weren't searched for, and may lie lower. Thresholds of attachment aren't checked against measurements."], "members": [{"member": "e⁻ + PbI3 → PbI2⁻ + I", "ωB97M-V": -1.51, "PBE0-D3(BJ)": -1.22, "r²SCAN-D4": -1.23, "B2GP-PLYP-D3(BJ)": -1.26, "CCSD(T)": -1.48}, {"member": "e⁻ + PbI4 → PbI3⁻ + I", "ωB97M-V": -2.8, "PBE0-D3(BJ)": -2.61, "r²SCAN-D4": -2.7, "B2GP-PLYP-D3(BJ)": -2.68, "CCSD(T)": -2.78}], "agreement": {"margin": 0.05, "all methods": {"on_each_member's_sign": {"agree": 2, "disagree": 0}, "on_each_pair's_order": {"agree": 1, "disagree": 0}}, "PBE0-D3(BJ) against ωB97M-V": {"on_each_member's_sign": {"agree": 2, "disagree": 0}, "on_each_pair's_order": {"agree": 1, "disagree": 0}, "mean_difference": 0.24, "mean_absolute_difference_as_percent_of_the_mean_size": 11.1, "mean_absolute_difference_in_changes_between_members_as_percent_of_their_mean_size": 7.8}, "r²SCAN-D4 against ωB97M-V": {"on_each_member's_sign": {"agree": 2, "disagree": 0}, "on_each_pair's_order": {"agree": 1, "disagree": 0}, "mean_difference": 0.19, "mean_absolute_difference_as_percent_of_the_mean_size": 8.8, "mean_absolute_difference_in_changes_between_members_as_percent_of_their_mean_size": 14.0}, "B2GP-PLYP-D3(BJ) against ωB97M-V": {"on_each_member's_sign": {"agree": 2, "disagree": 0}, "on_each_pair's_order": {"agree": 1, "disagree": 0}, "mean_difference": 0.185, "mean_absolute_difference_as_percent_of_the_mean_size": 8.6, "mean_absolute_difference_in_changes_between_members_as_percent_of_their_mean_size": 10.1}, "CCSD(T) against ωB97M-V": {"on_each_member's_sign": {"agree": 2, "disagree": 0}, "on_each_pair's_order": {"agree": 1, "disagree": 0}, "mean_difference": 0.025, "mean_absolute_difference_as_percent_of_the_mean_size": 1.2, "mean_absolute_difference_in_changes_between_members_as_percent_of_their_mean_size": 0.8}}}]}